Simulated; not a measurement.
{"formula": "Ba2Mg12Al7", "space_group": "P-3", "property": "plasma frequency and Fermi velocity", "method": {"name": "r²SCAN", "program": "The DFT code and BoltzTraP2 26.3.1", "known_error": "In our tests on 28 metals, its plasma frequencies missed the measured ones by 13% in the median and were mostly too high, most of all in the magnets Fe and FeSn, at 1.7 and 2.6 times the measured."}, "notes": ["BoltzTraP2 interpolated the bands from 4652 irreducible k-points. The sums over the Fermi surface are at 300 K, without spin–orbit coupling. The plasma frequency is Drude's, unscreened. All electrons are taken to have one mean free path λ, which isn't calculated. Correlations that make electrons heavier are left out."], "structure": {"cell": {"a": 11.456, "c": 4.58}, "sites": [["Ba", "2d", "1/3", "2/3", 0.2464], ["Mg", "6g", 0.0481, 0.4289, 0.7487], ["Mg", "6g", 0.1193, 0.2645, 0.2535], ["Al", "1a", 0, 0, 0], ["Al", "6g", 0.1168, 0.7089, 0.7493]], "relaxed_in": "r²SCAN", "starting_structure": "a calculated one from the Alexandria database"}, "values": {"plasma_frequency_eV": 3.27, "rms_fermi_velocity_1e5_m_per_s": 4.62, "resistivity_times_mean_free_path_1e-16_ohm_m2": 23.0, "lowest_plasma_frequency_eV": 2.82, "highest_plasma_frequency_eV": 4.02, "resistivity_times_mean_free_path_along_best_axis_1e-16_ohm_m2": 16.0, "resistivity_times_mean_free_path_along_worst_axis_1e-16_ohm_m2": 29.5}, "ground_state": {"method": "r²SCAN", "program": "dft", "energy_above_hull_meV_per_atom": 99, "magnetic_order": "none"}, "notes_on_the_results": {"notes": ["The plasma frequency is 2.82 eV in the ab plane and 4.02 along c, with a root mean square of 3.27. On their own k-mesh, these sums have 0.48 states per eV and atom at the Fermi level.", "The resistivity times λ is 29.5 × 10⁻¹⁶ Ω m² in the ab plane and 16.0 along c, with a harmonic mean of 23.0."]}, "run_times": {"this_property": ["r²SCAN single point with band energies, 14 runs (21 atoms, 84 k-points): from 8 s (bands at 32 k-points) to 2.8 min (bands at 1,551 k-points) on 16 vCPUs, summing to 16 min.", "BoltzTraP2, band interpolation and Boltzmann transport, 5 runs (21 atoms, 10 bands): from 3 s (32 irreducible k-points) to 13 s (1,652 irreducible k-points) on 4 vCPUs (AMD EPYC), summing to 26 s.", "BoltzTraP2, band interpolation and Boltzmann transport (21 atoms, 10 bands, 4,652 irreducible k-points): 2.7 min on 32 vCPUs (AMD EPYC).", "Together these used 5.8 vCPU-hours."]}}